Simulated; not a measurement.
{"material": "amorphous SiO₂/largely crystalline HfO₂ with an oxide layer of 75% Sr and 25% Pr", "family": "dipole layers between amorphous silica and largely crystalline hafnia", "design": {"dopant": "Sr", "codopant": "Pr", "share": 25}, "added_cations_1e14_per_cm2": {"Pr": 1.81, "Sr": 5.44}, "method": "Learned potentials made this structure. NEP89 quenched the two films, and PET-MAD relaxed them, and then, with every mass set to 25 u, melted the middle of the stack at 5000 K, held it at 3200 K for 4.5 ps, cooled it to 1400 K in 9 ps and then to 100 K, and relaxed it. r²SCAN in our DFT code at 500 eV (PAW, Γ point, dipole correction) then relaxed it for up to 12 steps, towards 0.12 eV/Å. Atoms tagged 0 stayed where the potentials put them, and those tagged 2 moved as one body. The undoped stacks' and crystalline oxides' values were calculated beforehand in our DFT code, with the same PAW files. A threshold shift is the vacuum step of a blank, which is the same stack with a layer of HfO₂, less this stack's. The learned potential is poor for open 4f shells, so it melted La in place of Pr, and only the DFT relaxation tells the two apart. There Pr is trivalent, with its 4f electrons held in the core, so their levels are left out of the gap.", "check_against_measurements": "This method missed its check: for six elements, differences between mean shifts were 0.32 V off, where 0.25 was allowed and predicting no change gives 0.44. That supports a large change's direction, and not its size. The other quantities are unchecked. No measured shift was compared for Pr. Measured with Sr alone, in other stacks: the most negative of five caps of unknown dose (Kirsch et al., Applied Physics Letters, 2008), whose shifts were 0.25 to 0.6 V in size (Sivasubramani et al., VLSI Symposium 2007).", "limits": "There is no silicon channel, gate metal or fixed charge, and the layer was put at the interface by hand. The potentials have no explicit long-range electrostatics. PET-MAD's energies favour large dipoles more than r²SCAN's do, so it probably exaggerates differences between layers. The slab's free faces can set its gap. The melt's height is fixed by an assumed volume for each oxide, which the added thickness mostly repeats.", "note": "This is one small glass. Its step scatters from glass to glass by 0.6 to 1.2 V, depending on the layer, so only the mean of many is a prediction. A state's shares are as our DFT code divides it among the atoms, and another division would give other shares.", "caution": "Some of these results are doubtful; see the notes after them.", "zero_of_the_shifts": "The blank only adds HfO₂ to HfO₂, which should shift nothing, yet its vacuum step lies 0.26 ± 0.05 V from that of the stack with no layer, for an unknown cause. So the zero of these shifts is unsure by about that much, and those from the blank were mostly more negative than the measured ones.", "threshold_shift_of_all_cells_V": {"mean": -0.888, "standard_error": 0.077, "cells": 127, "mean_from_the_stack_with_no_layer": -0.621}, "r2SCAN": {"vacuum_step_hafnia_less_silica_eV": -0.395, "slab_gap_eV": 4.121, "highest_filled_state_shares": {"O": 0.95, "Si": 0.0, "Hf": 0.05, "Sr": 0.0, "Pr": 0.0}, "lowest_empty_state_shares": {"O": 0.55, "Si": 0.05, "Hf": 0.19, "Sr": 0.08, "Pr": 0.14}, "threshold_shift_V": -1.604, "largest_force_left_eV_per_angstrom": 0.061, "dopants": {"Pr": {"effective_coordination_number": 5.3, "oxygen_bond_angstrom": 2.414, "share_of_its_oxygens_on_Si": 0.0, "share_of_its_oxygens_on_Hf": 0.92}, "Sr": {"effective_coordination_number": 5.13, "oxygen_bond_angstrom": 2.523, "share_of_its_oxygens_on_Si": 0.32, "share_of_its_oxygens_on_Hf": 0.68}}, "Si_O_Si_bridges": 45, "oxygens_on_one_Si": 6, "O_O_bonds": 0}, "HSE06_on_that_structure": {"vacuum_step_hafnia_less_silica_eV": -0.482, "slab_gap_eV": 5.16}, "structure_from_the_learned_potentials": {"cell_angstrom": [10.5, 10.5, 29.0], "elements": "O O O O Si O O Si O O O Si O O Si O O Si O O O O O O O O O O Si O Si O Si O O Si O Si O O O O Si O Si O O Si O O Si Si Si O O Si O O O O O Si Si O Si Si O Si Si Si O O O O O O O O O O O Hf Hf O Hf Hf O O O O O O O O O O O O O Hf O Hf O Hf O O O Hf O O O O Hf O O O O O Hf O Hf O Hf Hf Hf Hf Hf Hf Hf Hf O O O Hf Hf O O Hf O O O Hf O Hf O O O Sr Sr Sr Sr Pr Pr O O Sr O O O O Sr", "tags": "10111101010011110011001101001001100010001001010101010111000000010100100111211111222121211122212122222212121112221111221211211111212212222222111211111111111111111", "positions_angstrom": [[9.583, 2.648, 12.533], [8.316, 8.392, 5.362], [4.743, 3.691, 11.88], [1.187, 1.622, 10.11], [2.354, 1.154, 11.197], [8.676, 4.972, 12.256], [6.318, 6.711, 5.183], [4.385, 2.426, 12.882], [1.421, 1.264, 5.437], [6.161, 0.624, 10.224], [6.534, 1.057, 5.862], [5.37, 5.598, 5.875], [4.161, 9.235, 10.085], [4.248, 5.256, 9.656], [8.363, 8.995, 11.406], [1.761, 10.382, 12.065], [9.181, 1.003, 5.503], [1.27, 0.757, 8.734], [7.364, 10.034, 12.205], [0.849, 4.518, 11.971], [0.269, 9.429, 5.638], [5.67, 9.144, 5.67], [7.857, 7.524, 11.971], [3.032, 7.455, 8.724], [2.613, 5.385, 7.478], [6.529, 5.46, 10.884], [7.86, 4.992, 8.039], [8.038, 2.604, 7.22], [4.939, 5.171, 11.159], [3.978, 0.631, 5.638], [2.709, 4.539, 6.094], [8.94, 6.236, 9.944], [2.661, 8.603, 9.76], [3.137, 3.019, 6.391], [5.168, 0.045, 7.935], [8.206, 8.943, 8.262], [1.56, 9.703, 9.26], [0.126, 0.5, 6.021], [1.202, 4.577, 5.502], [2.591, 0.856, 7.807], [2.789, 2.148, 12.42], [9.595, 8.329, 7.683], [6.825, 8.054, 5.944], [4.399, 6.308, 12.143], [2.78, 1.459, 6.306], [3.64, 1.131, 10.189], [8.992, 4.563, 5.7], [7.974, 6.047, 11.24], [10.44, 6.802, 5.709], [7.09, 2.289, 12.25], [10.389, 5.257, 6.182], [0.947, 8.911, 12.098], [3.793, 6.082, 8.319], [9.924, 9.29, 11.599], [9.557, 3.795, 9.997], [6.498, 0.905, 11.796], [3.939, 5.173, 5.206], [8.042, 10.459, 7.696], [7.034, 8.044, 7.573], [0.086, 0.824, 7.633], [4.993, 6.322, 7.275], [9.786, 8.22, 6.068], [7.77, 4.099, 6.69], [8.041, 9.001, 9.841], [9.235, 4.966, 8.909], [4.781, 0.154, 9.522], [6.305, 4.276, 6.031], [5.329, 0.082, 6.312], [9.934, 3.927, 11.62], [7.97, 1.132, 6.585], [10.423, 5.112, 7.817], [1.926, 8.011, 11.094], [9.816, 3.77, 20.163], [1.656, 7.138, 19.701], [5.755, 7.118, 23.763], [4.421, 3.108, 19.947], [5.192, 1.411, 17.463], [6.657, 4.506, 14.972], [7.324, 9.821, 19.097], [4.473, 7.316, 20.224], [8.518, 1.866, 22.0], [1.798, 8.863, 23.389], [4.384, 0.114, 22.29], [3.967, 7.598, 15.087], [9.632, 3.616, 22.29], [5.617, 8.755, 19.398], [5.796, 5.361, 21.807], [0.8, 8.024, 13.398], [5.04, 0.892, 12.575], [7.382, 1.89, 15.212], [8.197, 7.112, 23.815], [2.945, 0.114, 23.814], [3.269, 5.364, 22.001], [9.818, 1.506, 18.453], [0.504, 7.116, 23.761], [1.131, 8.838, 16.008], [5.755, 3.614, 23.764], [0.548, 8.862, 21.804], [2.946, 3.614, 23.817], [1.797, 5.364, 23.389], [8.197, 0.113, 23.813], [7.05, 8.863, 23.39], [6.999, 8.012, 15.101], [1.798, 1.862, 23.389], [1.942, 0.871, 19.864], [0.546, 5.364, 21.803], [0.198, 3.986, 17.602], [0.301, 10.237, 17.254], [6.901, 7.287, 18.481], [3.268, 1.865, 22.0], [8.52, 8.863, 22.0], [8.517, 5.365, 21.999], [2.234, 4.228, 16.885], [10.369, 1.225, 15.965], [10.4, 9.442, 19.227], [1.859, 4.34, 19.416], [8.196, 3.615, 23.817], [5.796, 1.856, 21.807], [1.717, 9.096, 19.935], [0.545, 1.855, 21.805], [8.737, 8.145, 18.733], [9.086, 9.241, 16.953], [7.048, 1.862, 23.391], [9.26, 2.787, 16.782], [2.874, 8.083, 16.686], [0.204, 5.667, 19.349], [0.778, 2.509, 19.405], [5.768, 2.987, 16.191], [4.383, 3.615, 22.293], [3.76, 1.503, 18.945], [2.946, 7.114, 23.814], [5.796, 8.862, 21.807], [2.299, 9.591, 18.068], [9.634, 0.115, 22.288], [7.049, 5.364, 23.391], [3.268, 8.864, 22.0], [0.505, 3.616, 23.759], [4.384, 7.116, 22.29], [5.756, 0.115, 23.763], [0.505, 0.114, 23.761], [7.411, 3.171, 17.533], [7.914, 3.299, 13.848], [4.519, 10.43, 20.044], [9.634, 7.115, 22.288], [4.575, 2.658, 14.448], [9.791, 6.66, 17.776], [2.291, 2.318, 17.747], [2.232, 5.98, 13.202], [0.885, 2.404, 14.053], [5.393, 8.249, 13.17], [7.224, 1.894, 19.643], [3.897, 5.348, 19.367], [5.959, 6.551, 16.301], [4.751, 8.537, 17.57], [4.413, 4.293, 17.056], [6.88, 10.16, 16.425], [9.449, 3.744, 15.04], [9.449, 7.012, 20.251], [2.528, 6.223, 17.3], [1.949, 4.298, 15.03], [9.722, 7.489, 15.335]]}, "structure_after_r2SCAN": {"cell_angstrom": [10.5, 10.5, 29.0], "elements": "O O O O Si O O Si O O O Si O O Si O O Si O O O O O O O O O O Si O Si O Si O O Si O Si O O O O Si O Si O O Si O O Si Si Si O O Si O O O O O Si Si O Si Si O Si Si Si O O O O O O O O O O O Hf Hf O Hf Hf O O O O O O O O O O O O O Hf O Hf O Hf O O O Hf O O O O Hf O O O O O Hf O Hf O Hf Hf Hf Hf Hf Hf Hf Hf O O O Hf Hf O O Hf O O O Hf O Hf O O O Sr Sr Sr Sr Pr Pr O O Sr O O O O Sr", "tags": "10111101010011110011001101001001100010001001010101010111000000010100100111211111222121211122212122222212121112221111221211211111212212222222111211111111111111111", "positions_angstrom": [[9.701, 2.756, 12.478], [8.316, 8.392, 5.362], [4.839, 3.839, 11.832], [1.226, 1.662, 10.078], [2.43, 1.253, 11.144], [8.807, 5.099, 12.163], [6.318, 6.711, 5.183], [4.463, 2.585, 12.82], [1.421, 1.264, 5.437], [6.212, 0.686, 10.169], [6.534, 1.057, 5.862], [5.37, 5.598, 5.875], [4.19, 9.29, 10.082], [4.307, 5.279, 9.628], [8.457, 9.131, 11.364], [1.886, 10.462, 11.998], [9.181, 1.003, 5.503], [1.27, 0.757, 8.734], [7.488, 10.21, 12.134], [0.954, 4.615, 11.807], [0.269, 9.429, 5.638], [5.67, 9.144, 5.67], [8.025, 7.651, 11.952], [3.069, 7.48, 8.706], [2.613, 5.385, 7.478], [6.616, 5.626, 10.858], [7.86, 4.992, 8.039], [8.038, 2.604, 7.22], [5.028, 5.306, 11.114], [3.978, 0.631, 5.638], [2.709, 4.539, 6.094], [9.008, 6.298, 9.868], [2.704, 8.638, 9.731], [3.137, 3.019, 6.391], [5.168, 0.045, 7.935], [8.206, 8.943, 8.262], [1.578, 9.71, 9.234], [0.126, 0.5, 6.021], [1.202, 4.577, 5.502], [2.591, 0.856, 7.807], [2.885, 2.264, 12.334], [9.595, 8.329, 7.683], [6.825, 8.054, 5.944], [4.463, 6.485, 12.017], [2.78, 1.459, 6.306], [3.703, 1.214, 10.132], [8.992, 4.563, 5.7], [8.077, 6.185, 11.194], [10.44, 6.802, 5.709], [7.23, 2.489, 12.017], [10.389, 5.257, 6.182], [1.003, 9.05, 12.012], [3.793, 6.082, 8.319], [10.017, 9.473, 11.445], [9.56, 3.795, 9.962], [6.618, 1.084, 11.701], [3.939, 5.173, 5.206], [8.042, 10.459, 7.696], [7.034, 8.044, 7.573], [0.086, 0.824, 7.633], [4.993, 6.322, 7.275], [9.786, 8.22, 6.068], [7.77, 4.099, 6.69], [8.031, 9.027, 9.828], [9.235, 4.966, 8.909], [4.821, 0.202, 9.512], [6.305, 4.276, 6.031], [5.329, 0.082, 6.312], [10.027, 4.011, 11.542], [7.97, 1.132, 6.585], [10.423, 5.112, 7.817], [1.964, 8.073, 11.064], [9.958, 4.275, 19.878], [1.81, 7.596, 19.431], [5.901, 7.653, 23.462], [4.555, 3.658, 19.695], [5.352, 1.848, 17.312], [6.712, 4.807, 14.696], [7.469, 10.266, 18.82], [4.586, 7.871, 19.93], [8.664, 2.402, 21.7], [1.944, 9.399, 23.088], [4.53, 0.65, 21.989], [4.069, 7.971, 14.838], [9.777, 4.152, 21.989], [5.733, 9.257, 19.086], [5.942, 5.897, 21.506], [0.789, 8.168, 13.295], [5.188, 1.086, 12.532], [7.385, 2.175, 14.998], [8.343, 7.648, 23.514], [3.091, 0.65, 23.513], [3.415, 5.9, 21.701], [9.974, 1.962, 18.27], [0.65, 7.652, 23.46], [1.232, 9.248, 15.742], [5.901, 4.149, 23.464], [0.693, 9.398, 21.503], [3.092, 4.149, 23.516], [1.943, 5.899, 23.088], [8.342, 0.649, 23.512], [7.196, 9.399, 23.09], [7.109, 8.32, 14.837], [1.944, 2.398, 23.088], [2.097, 1.295, 19.639], [0.692, 5.9, 21.502], [0.347, 4.476, 17.342], [0.421, 10.633, 16.995], [6.996, 7.744, 18.174], [3.414, 2.401, 21.7], [8.666, 9.399, 21.699], [8.663, 5.901, 21.698], [2.389, 4.665, 16.694], [10.482, 1.656, 15.778], [10.538, 9.868, 18.928], [1.98, 4.798, 19.148], [8.342, 4.151, 23.516], [5.942, 2.392, 21.506], [1.864, 9.559, 19.666], [0.691, 2.391, 21.504], [8.848, 8.601, 18.452], [9.184, 9.673, 16.668], [7.194, 2.398, 23.09], [9.438, 3.246, 16.623], [2.98, 8.533, 16.416], [0.326, 6.13, 19.095], [0.929, 2.954, 19.219], [5.884, 3.379, 16.008], [4.529, 4.151, 21.992], [3.906, 2.022, 18.736], [3.092, 7.649, 23.514], [5.942, 9.398, 21.506], [2.434, 10.045, 17.786], [9.78, 0.651, 21.987], [7.194, 5.9, 23.09], [3.414, 9.4, 21.699], [0.651, 4.152, 23.458], [4.529, 7.652, 21.989], [5.902, 0.651, 23.462], [0.65, 0.65, 23.46], [7.563, 3.612, 17.274], [7.991, 3.534, 13.683], [4.697, 10.947, 19.766], [9.78, 7.65, 21.987], [4.579, 2.86, 14.38], [9.907, 7.1, 17.513], [2.42, 2.76, 17.53], [2.28, 6.211, 13.005], [1.046, 2.753, 13.951], [5.483, 8.467, 12.963], [7.329, 2.286, 19.355], [3.974, 5.875, 19.129], [5.97, 6.949, 16.108], [4.882, 9.023, 17.24], [4.574, 4.74, 16.862], [6.953, 10.495, 16.106], [9.517, 4.099, 14.831], [9.578, 7.505, 19.964], [2.733, 6.67, 17.065], [2.084, 4.68, 14.847], [9.719, 7.818, 15.142]]}, "notes_on_the_results": {"known_limit": "Where our DFT code holds a lanthanide's 4f shell in the core, it uses pslibrary's PAW files with an added f projector. That projector was set by agreement with VASP, so a repeat in VASP isn't wholly independent. "}, "run_times": ["melt and quench of 2 cells with the learned potential PET-MAD, 64 runs (161 atoms): 2,069 to 5,123 s each on 4 vCPUs (AMD EPYC, Intel Xeon).", "r²SCAN relaxation in our DFT code, 127 runs (161 atoms): 134 to 1,292 s each on 16 vCPUs (AMD EPYC, Intel Xeon).", "HSE06 single point in our DFT code, 4 runs (161 atoms): 418 to 782 s each on 16 vCPUs (AMD EPYC, Intel Xeon)."]}